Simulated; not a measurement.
{"material": "amorphous Hf₆₂Ta₂₈Bi₁₀ oxide", "family": "optical oxide films and glasses", "design": {"base": "Hf", "second": "Ta", "second_percent": 28, "third": "Bi", "third_percent": 10, "fourth": null, "fourth_percent": 0}, "nominal_atomic_percent": {"Bi": 3.24, "Hf": 20.06, "O": 67.64, "Ta": 9.06}, "method": "One cell of this glass, which learned potentials quenched from the melt and DFT then relaxed. One cell's values scatter about the glass's. Springs kept the hot anions from pairing. So fast a quench leaves more disorder than a real glass has, and the composition may really crystallise or unmix. VASP then calculated the cells in r²SCAN+rVV10 at one k-point, without spin. A cell counts as relaxed if no force is over 0.15 eV/Å. A learned potential proposes how the ions follow a strain or a field, and directions in which it slides are pinned. That can leave one cell's modulus a fifth too high. The moduli are Voigt's averages, an upper bound. Neighbours are counted within 1.32 times the cation's usual distance to its three nearest anions, and their means are over the cations. The mean bond length averages each kind of bond's median. The formation energy is from the elements' crystals and molecules, whose runs had their own cutoff and k-meshes, with no correction. The electrons' responses are plain r²SCAN's. The spectrum is of independent electrons on a finer mesh, with the empty bands raised by HSE06's shift. Tauc's line is fitted where α is 30,000 to 200,000 per cm, and no gap is given where it ends well below the cells' lowest transitions. The index is at 633 nm, from ε∞ in a finite field, with that spectrum's dispersion.", "check_against_measurements": {"summary": "Against measurements on dense films and bulk glasses of oxides and oxynitrides, this method's mean error, and its root-mean-square error in a change, were: density 1% low and 5% (45 cases); Young's modulus 18% low and 21% (29 cases); index 1% high and 3% (34 cases); dielectric constant κ 3% low and 37% (76 cases); Tauc gap 13% low and 23% (31 cases, and 1 with no value). Over amorphous materials of all sorts, they were 1% high and 2% for 50 bond lengths, and 1% high and 13% for 53 coordination numbers. No formation energy or thermal conductivity was compared.", "properties": {"density": {"bar": "met", "least_change_taken_as_resolved": "12%"}, "Young's modulus": {"bar": "missed, with an error in a change of 21% (23% among films), against a bar of 11% and 64% for predicting no change", "least_change_taken_as_resolved": "26%"}, "refractive index": {"bar": "missed, with an error in a change of 4.1% among films, against a bar of 3.5% and 19% for predicting no change", "least_change_taken_as_resolved": "7%"}, "dielectric constant κ": {"bar": "missed, with an error in a change of 37% (45% among films), against a bar of 15% and 90% for predicting no change", "least_change_taken_as_resolved": "57%"}, "Tauc gap": {"bar": "missed, with an error in a change of 23%, against a bar of 9% and 39% for predicting no change", "least_change_taken_as_resolved": "26%"}, "mean bond length": {"bar": "missed, with an error in a change of 2.7% among films, against a bar of 2% and 22% for predicting no change", "least_change_taken_as_resolved": "4%"}, "mean coordination number": {"bar": "missed, with an error in a change of 13% (15% among films), against a bar of 10% and 69% for predicting no change", "least_change_taken_as_resolved": "17%"}}}, "atoms_in_the_cell": {"Bi": 3, "Hf": 20, "O": 67, "Ta": 9}, "density_g_per_cm3": 8.626, "youngs_modulus_gpa": 102.338, "mean_coordination": 6.031, "mean_bond_length_angstrom": 2.08, "formation_energy_ev_per_atom": -3.313, "static_dielectric_constant": 17.995, "refractive_index": 2.097, "tauc_gap_ev": 4.518, "bulk_modulus_gpa": 78.722, "shear_modulus_gpa": 39.872, "electronic_dielectric_constant": 4.244, "hse06_gap_between_levels_at_gamma_ev": 4.716, "failures": [], "structure_from_the_learned_potential": {"cubic_cell_side_angstrom": 11.096, "positions_angstrom": {"Bi": [[2.59, 8.284, 7.778], [2.62, 1.777, 1.193], [11.012, 7.892, 3.687]], "Hf": [[5.948, 6.476, 8.112], [4.422, 10.025, 2.042], [5.67, 7.815, 0.411], [1.062, 2.359, 9.025], [10.023, 10.666, 9.467], [3.198, 6.963, 2.389], [2.28, 10.742, 4.355], [8.325, 9.485, 0.897], [7.064, 9.469, 8.468], [10.637, 10.884, 6.122], [3.335, 4.961, 10.726], [1.636, 2.607, 5.783], [4.392, 8.808, 5.357], [5.666, 1.723, 10.717], [5.684, 4.658, 2.653], [9.419, 2.108, 0.487], [1.783, 5.763, 5.7], [9.765, 3.467, 6.94], [4.435, 3.733, 7.412], [0.43, 5.69, 9.202]], "O": [[2.203, 5.099, 1.461], [6.242, 9.748, 0.873], [9.506, 9.152, 6.355], [1.432, 3.375, 3.764], [1.726, 4.094, 9.873], [4.278, 5.728, 3.504], [11.087, 6.956, 5.729], [0.352, 9.396, 10.319], [6.78, 1.004, 3.808], [7.368, 3.648, 3.737], [5.564, 8.073, 2.658], [8.096, 9.439, 2.954], [10.633, 3.989, 8.644], [8.064, 2.529, 7.331], [8.514, 9.216, 9.874], [1.504, 6.183, 3.675], [10.006, 8.457, 1.396], [3.111, 10.064, 6.163], [1.743, 6.239, 7.759], [9.328, 0.009, 0.357], [5.782, 5.049, 6.803], [7.265, 5.752, 9.537], [8.809, 7.156, 4.555], [4.655, 10.712, 4.053], [6.254, 0.207, 9.439], [3.186, 1.489, 4.876], [2.061, 1.307, 10.364], [4.299, 3.285, 0.142], [10.041, 5.237, 3.03], [8.422, 0.046, 8.177], [7.652, 7.404, 0.825], [3.139, 4.244, 5.905], [4.504, 0.675, 0.925], [7.008, 5.984, 3.553], [0.476, 4.274, 6.099], [0.092, 3.168, 1.301], [10.423, 1.552, 9.849], [0.815, 0.916, 4.926], [0.02, 1.919, 7.068], [3.273, 8.716, 3.592], [2.592, 2.489, 7.646], [10.25, 6.37, 10.845], [0.611, 9.61, 4.776], [6.228, 10.703, 6.925], [9.368, 1.623, 2.479], [6.401, 8.568, 5.203], [5.85, 8.176, 9.583], [4.727, 7.991, 7.324], [5.561, 2.5, 8.748], [5.528, 2.181, 6.223], [3.781, 8.537, 0.892], [4.573, 6.084, 0.902], [0.214, 10.542, 7.937], [4.332, 5.239, 8.954], [1.746, 6.754, 10.409], [8.822, 5.306, 6.242], [9.05, 0.702, 5.311], [6.98, 4.862, 1.121], [1.381, 7.889, 1.818], [7.383, 2.027, 0.365], [10.234, 6.972, 8.265], [2.855, 7.486, 5.816], [7.539, 7.669, 7.494], [2.519, 10.942, 2.347], [4.865, 2.861, 3.196], [9.492, 3.326, 4.835], [9.12, 3.987, 10.907]], "Ta": [[0.334, 7.898, 0.269], [9.409, 7.347, 6.662], [5.07, 1.542, 4.485], [7.185, 8.01, 3.68], [6.76, 1.211, 7.752], [8.256, 5.601, 11.069], [8.451, 1.859, 4.005], [8.625, 5.083, 4.311], [0.723, 4.435, 2.5]]}}, "structure_relaxed_by_dft": {"cubic_cell_side_angstrom": 10.991, "positions_angstrom": {"Bi": [[2.222, 8.485, 7.744], [2.671, 1.773, 1.211], [10.839, 7.75, 3.681]], "Hf": [[5.674, 6.493, 8.07], [4.422, 9.899, 2.021], [5.716, 7.765, 0.253], [1.229, 2.274, 8.903], [10.058, 10.571, 9.4], [3.291, 6.911, 2.407], [2.164, 10.589, 4.293], [8.293, 9.48, 0.918], [7.321, 9.341, 8.194], [10.397, 10.79, 6.11], [3.338, 4.956, 10.651], [1.586, 2.544, 5.624], [4.269, 8.758, 5.446], [5.655, 1.724, 10.602], [5.58, 4.533, 2.44], [9.37, 2.247, 0.358], [1.714, 5.752, 5.809], [9.697, 3.399, 6.847], [4.424, 3.689, 7.253], [0.358, 5.509, 9.318]], "O": [[2.261, 5.094, 1.503], [6.228, 9.677, 0.855], [9.173, 9.024, 6.696], [1.455, 3.192, 3.583], [1.763, 3.959, 9.935], [4.296, 5.591, 3.466], [10.903, 6.938, 5.812], [0.556, 9.342, 10.202], [6.626, 0.948, 3.496], [7.195, 3.541, 3.66], [5.46, 7.969, 2.563], [8.024, 9.328, 2.966], [10.84, 3.843, 8.396], [7.977, 2.599, 7.392], [8.61, 9.115, 9.778], [1.469, 6.065, 3.738], [10.052, 8.593, 1.407], [2.97, 10.078, 6.173], [1.518, 6.219, 7.819], [9.212, 0.134, 0.28], [5.725, 5.06, 6.722], [6.765, 5.952, 9.785], [8.63, 7.058, 4.609], [4.595, 10.561, 4.065], [6.45, 0.267, 9.361], [3.116, 1.428, 4.758], [2.321, 1.247, 10.207], [4.435, 3.36, 0.316], [9.938, 5.222, 3.089], [8.583, 0.129, 8.013], [7.667, 7.411, 0.873], [3.071, 4.249, 5.833], [4.556, 0.697, 0.981], [6.903, 5.891, 3.433], [0.407, 4.196, 5.847], [10.969, 3.388, 1.199], [10.513, 1.543, 9.773], [0.69, 0.87, 4.806], [10.979, 1.783, 6.938], [3.248, 8.619, 3.615], [2.615, 2.406, 7.449], [10.233, 6.373, 10.959], [0.458, 9.483, 4.805], [6.281, 10.552, 6.839], [9.324, 1.677, 2.349], [6.231, 8.377, 5.161], [5.885, 8.352, 9.365], [4.44, 7.912, 7.33], [5.445, 2.443, 8.644], [5.531, 2.139, 6.101], [3.793, 8.432, 0.817], [4.691, 6.004, 0.898], [0.362, 10.298, 7.809], [4.183, 5.125, 8.813], [1.796, 6.643, 10.398], [8.681, 5.17, 6.191], [8.802, 0.612, 5.185], [7.287, 4.751, 1.225], [1.438, 7.818, 1.93], [7.345, 2.186, 0.326], [9.834, 6.521, 8.351], [2.587, 7.563, 5.797], [7.356, 7.41, 7.395], [2.499, 10.809, 2.295], [4.693, 2.812, 3.097], [9.284, 3.21, 4.781], [9.1, 4.084, 10.341]], "Ta": [[0.473, 7.888, 0.34], [9.218, 7.12, 6.7], [5.003, 1.498, 4.379], [7.057, 7.886, 3.628], [6.742, 1.207, 7.68], [8.213, 5.631, 10.926], [8.296, 1.786, 3.829], [8.455, 4.982, 4.257], [0.754, 4.463, 2.526]]}}, "run_times": ["melt and quench on the learned potential PET-MAD-S 1.6 (with VASP's single points, to correct its pressure), 6 runs (99 atoms): 7,912 to 8,548 s each on 4 vCPUs (AMD EPYC).", "r²SCAN+rVV10 relaxation in VASP, 6 runs (99 atoms): 325 to 2,798 s each on 16 vCPUs (AMD EPYC, Intel Xeon).", "r²SCAN response to a field in VASP, 4 runs (99 atoms): 975 to 1,730 s each on 16 vCPUs (AMD EPYC, Intel Xeon).", "r²SCAN+rVV10 force constants in VASP, 4 runs (99 atoms): 461 to 665 s each on 16 vCPUs (AMD EPYC, Intel Xeon).", "r²SCAN+rVV10 elastic constants in VASP, 6 runs (99 atoms): 1,075 to 1,621 s each on 16 vCPUs (AMD EPYC, Intel Xeon).", "HSE06 levels in VASP, 4 runs (99 atoms): 165 to 356 s each on 16 vCPUs (AMD EPYC, Intel Xeon).", "r²SCAN optical spectrum in VASP, 4 runs (99 atoms): 544 to 1,034 s each on 16 vCPUs (AMD EPYC, Intel Xeon).", "r²SCAN response to a field in VASP (again, by damped steps, as the Born charges had missed their sum rule), 2 runs (99 atoms): 2,277 to 3,316 s each on 16 vCPUs (AMD EPYC, Intel Xeon)."]}